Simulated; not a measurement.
{"formula": "MoBr6", "space_group": "R-3", "property": "refractive index and optical absorption", "method": {"name": "r²SCAN+rVV10 by independent particles, moved to HSE06's gap, without excitons, local fields, phonons or spin–orbit coupling", "program": "dft", "known_error": "In our tests on three crystals of molecules or rare-gas atoms the refractive index was 6 to 9% too high, partly because their relaxed cells are denser than the measured ones."}, "notes": ["The onsets rest on HSE06's gap, which is too narrow in such crystals, and leave out excitons, which lower a real edge and so take back much of that error, or reverse it. In our two tests, that gap lay 0.3 and 0.4 eV above the measured edge of absorption."], "caution": "Some of these results are doubtful; see the notes after them.", "values": {"refractive_index_at_long_wavelengths": 3.68, "electronic_permittivity": 13.5, "refractive_index_at_589_nm": 1.83, "refractive_index_at_589_nm_by_polarisation": {"across c": 1.96, "along c": 1.6}, "birefringence_at_long_wavelengths": 0.317, "birefringence_at_589_nm": 0.354, "abbe_number": null, "onset_of_direct_absorption_at_1_per_μm_eV": 0.81, "onset_above_band_gap_eV": 0.03, "onset_of_direct_absorption_at_10_per_μm_eV": 1.18, "direct_absorption_at_589_nm_per_μm": 63, "efficiency_of_an_ideal_solar_cell_0.5_μm_thick_by_direct_absorption_percent": 24.6}, "structure": {"cell": {"a": 6.327, "c": 17.281}, "sites": [["Mo", "3a", 0, 0, 0], ["Br", "18f", 0.0017, 0.3194, 0.082]], "relaxed_in": "r²SCAN+rVV10", "starting_structure": "a calculated one from the Open Quantum Materials Database"}, "ground_state": {"method": "r²SCAN+rVV10", "program": "dft", "energy_above_hull_meV_per_atom": 2, "magnetic_order": "none"}, "notes_on_the_results": {"notes": ["Every transition is moved up by 0.39 eV, which makes the least direct gap 0.78 eV, as in HSE06. That is also its band gap.", "The transition across r²SCAN+rVV10's least direct gap, at Γ, is weak: its Kane energy 2|p|²/m is 0.57 eV, as a mean over polarisations (0.00 across c and 1.7 along c). No transition at that point up to 3.0 eV higher has a mean Kane energy of 1 eV.", "Some polarisation reaches 1 per μm at 0.78 eV, and at 0.98 eV all of them do, a spread of 0.20 eV. By axis, it is first reached at 0.98 eV across c and 0.78 eV along c.", "Up to 8 eV, the mean ε₂, smoothed by 0.1 eV, has peaks of 26 at 1.6 eV, 4.6 at 4.8 eV and 4.7 at 6.5 eV.", "Light of 589 nm lies above the direct gap, so the index there is the real part of a complex one, which we haven't tested and which can change fast with the wavelength. The mean index doesn't rise from 656 nm to 486, where it is 2.56 and 1.14, so it has no Abbe number.", "Sunlight (AM1.5G) offers 56.0 mA/cm² above the band gap of 0.78 eV, of which a film 500 nm thick on a mirror, with no reflection at its front, absorbs 54.1. With only the radiative loss of a perfect absorber with that gap, a film's efficiency would be 24.6%.", "Where absorption is strong near so narrow a direct gap, a small error in that gap changes the index greatly, even at long wavelengths. So the index, the permittivity and any birefringence may be far off.", "Spin–orbit coupling, which is left out, narrows the least direct gap by 0.18 eV, and may move the onsets by as much.", "The remaining notes are on the crystal's structure and ground state.", "In r²SCAN+rVV10, a gap as narrow as this crystal's is often half the real one, or less."]}, "run_times": {"this_property": ["HSE06 single point with band energies (7 atoms, 98 k-points, bands at 3 k-points): 21 s on 16 vCPUs (Intel Xeon).", "HSE06 single point (7 atoms, 98 k-points): 11 s on 16 vCPUs (Intel Xeon).", "r²SCAN+rVV10 single point with independent-particle optics (7 atoms, 196 k-points, 69 bands, k·p interpolation between the k-points): 36 s on 4 vCPUs (Intel Xeon).", "r²SCAN+rVV10 single point with independent-particle optics (7 atoms, 196 k-points, 1 k-point for the optics, 15 empty bands): 29 s on 4 vCPUs (Intel Xeon).", "Together these used 13 vCPU-minutes."]}}